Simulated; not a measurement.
{"formula": "Ba2HfSnO6", "space_group": "Fm-3m", "property": "surface energy and band edges", "of": {"face": "(3 1 1)", "terminations": ["Sn, with BaO3 at 0.63 Å beneath it as cut", "BaO3, with Hf at 0.63 Å beneath it as cut"]}, "method": {"name": "r²SCAN on a slab", "program": "dft"}, "notes": ["The cut breaks 24.5 Ba–O (2.94 Å), 5.2 Sn–O (2.07 Å) and 3.5 Hf–O (2.08 Å) bonds per nm², for the two new faces together.", "The slab's two sides differ, so its energy and stress are their means, and any pair of numbers is in the order of the terminations.", "The slab is bare and stoichiometric. A learned potential (PET-OMat) chose its cut.", "The values leave out spin–orbit coupling.", "The remaining notes are on the crystal's structure and ground state.", "The gap in r²SCAN is typically 20 to 30% too narrow, by our tests."], "caution": "Some of these results are doubtful; see the notes after them.", "structure": {"cell": {"a": 8.304}, "sites": [["Ba", "8c", 0.25, 0.25, 0.25], ["Hf", "4a", 0, 0, 0], ["Sn", "4b", 0.5, 0.5, 0.5], ["O", "24e", 0.2505, 0, 0]], "relaxed_in": "r²SCAN", "starting_structure": "a calculated one from the Alexandria database", "slab": {"atoms": 70, "thickness_A": 17.5, "surface_cell": {"a": 5.87, "b": 10.17, "gamma": 106.8}}}, "values": {"mean_surface_energy_J_per_m2": null, "ionisation_energy_eV": null, "electron_affinity_eV": null}, "ground_state": {"method": "r²SCAN", "program": "dft", "energy_above_hull_meV_per_atom": 0, "magnetic_order": "none"}, "notes_on_the_results": {"notes": ["As cut, the slab has an electric field inside, from a polar cut or from charge that passes between its sides, and it wasn't relaxed. Another termination of this face needn't have one. Such a field tilts a slab's levels, and makes its energy depend on its thickness. So its figures are unreliable, and none is given as a value."], "on_the_method": {"known_error": "None applies, since it gives no value."}}, "run_times": {"this_property": ["The learned potential PET-OMat, first guess at the structure, which DFT may not use (10 atoms): 11 s on 4 vCPUs (AMD EPYC).", "The learned potential PET-OMat, screening and relaxations of candidate slabs, 3 runs (at most 128 atoms): from 46 s (1 face) to 3.9 min (8 faces) on 16 vCPUs (AMD EPYC), summing to 7.0 min.", "r²SCAN single point, 10 runs: from 9 s (10 atoms, 108 k-points) to 1.8 min (10 atoms, 1,560 k-points) on 4 vCPUs (AMD EPYC), summing to 5.7 min.", "r²SCAN single point, 9 runs (cell with vacuum): from 19 s (40 atoms, 12 k-points) to 4.6 min (70 atoms, 60 k-points) on 16 vCPUs (AMD EPYC), summing to 16 min.", "r²SCAN relaxation in a fixed cell, 6 runs (cell with vacuum): from 14 s (30 atoms, 9 k-points, 5 steps) to 1.8 min (140 atoms, 3 k-points, 7 steps) on 16 vCPUs (AMD EPYC), summing to 4.8 min.", "r²SCAN single point with band energies, 3 runs (cell with vacuum): from 38 s (50 atoms, 16 k-points, bands at 17 k-points) to 4.7 min (140 atoms, 8 k-points, bands at 13 k-points) on 16 vCPUs (AMD EPYC), summing to 6.4 min.", "r²SCAN single point with band energies (10 atoms, 4×4×4 k-mesh, bands at 1 k-point): 5 s on 4 vCPUs (AMD EPYC).", "HSE06 single point (10 atoms, 4×4×4 k-mesh): 7 s on 16 vCPUs (AMD EPYC).", "HSE06 single point, 3 runs (cell with vacuum): from 23 s (30 atoms, 9 k-points) to 3.8 min (100 atoms, 3 k-points) on 16 vCPUs (AMD EPYC), summing to 5.3 min.", "Together these used 11 vCPU-hours.", "These runs were for 5 cuts of its faces together."]}}